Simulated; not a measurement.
{"formula": "Cu2HfSe3", "space_group": "C2/m", "property": "effective masses", "method": {"name": "r²SCAN without spin–orbit coupling or phonons, as the bare bands' conductivity masses, averaged over each edge's carriers at 300 K", "program": "The DFT code and BoltzTraP2 26.3.1", "known_error": "In our tests against HSE06 with spin–orbit coupling, r²SCAN's mean masses were 8% off for the electrons of 12 semiconductors and 13% off for the holes of nine, which were mostly too light."}, "notes": ["A carrier's mass is the harmonic mean over directions.", "The distance to the next band is the least at one k-point, among the states within 0.1 eV of the edge.", "Coordinates of k are in the reciprocal axes of the conventional cell.", "The remaining notes are on the crystal's structure and ground state.", "r²SCAN puts Cu's and Ag's filled d levels too high, so such a compound's gap is typically 0.6 to 1.1 eV too narrow, and can close."], "values": {"electron_mass_mₑ": 0.75, "electron_masses_by_direction_mₑ": {"along b": 0.36, "at 15° from [101]": 1.1, "at 29° from c": 2.9}, "electron_density_of_states_mass_mₑ": 1.1, "effective_density_of_conduction_states_at_300_K_per_cm3": 2.8e+19, "conduction_bottom_at": "zone-boundary point k = (0, 0, 0.5)", "distance_to_the_next_conduction_band_eV": 0.49, "hole_mass_mₑ": 0.96, "hole_masses_by_direction_mₑ": {"along b": 0.36, "at 16° from the normal to the ab plane": 3.8, "at 16° from a": 10}, "hole_density_of_states_mass_mₑ": 2.1, "effective_density_of_valence_states_at_300_K_per_cm3": 7.6e+19, "valence_top_at": "Γ", "distance_to_the_next_valence_band_eV": 0.02}, "structure": {"cell": {"a": 19.151, "b": 3.855, "c": 6.842, "beta": 96.83}, "sites": [["Cu", "4i", 0.045, 0, 0.1596], ["Cu", "4i", 0.2906, 0, 0.5587], ["Hf", "4i", 0.3524, 0, 0.9525], ["Se", "4i", 0.0848, 0, 0.8328], ["Se", "4i", 0.2459, 0, 0.2153], ["Se", "4i", 0.4161, 0, 0.6451]], "relaxed_in": "r²SCAN", "starting_structure": "a calculated one, made by putting other elements into a structure from the Materials Project or the Crystallography Open Database and relaxing it with the learned potential PET-OMat"}, "ground_state": {"method": "r²SCAN", "program": "dft", "energy_above_hull_meV_per_atom": 0, "magnetic_order": "none"}, "run_times": {"this_property": ["r²SCAN single point with band energies, 6 runs (12 atoms, 135 k-points): from 11 s (bands at 64 k-points) to 24 s (bands at 320 k-points) on 16 vCPUs (AMD EPYC), summing to 98 s.", "BoltzTraP2, band interpolation and Boltzmann transport (12 atoms, 7 bands, 584 irreducible k-points): 35 s on 4 vCPUs (AMD EPYC).", "Together these used 28 vCPU-minutes."]}}